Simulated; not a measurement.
{"formula": "YHf2Zn6", "space_group": "P6/mmm", "property": "plasma frequency and Fermi velocity", "method": {"name": "r²SCAN", "program": "The DFT code and BoltzTraP2 26.3.1", "known_error": "In our tests on 28 metals, its plasma frequencies missed the measured ones by 13% in the median and were mostly too high, most of all in the magnets Fe and FeSn, at 1.7 and 2.6 times the measured."}, "notes": ["BoltzTraP2 interpolated the bands from 132 irreducible k-points. The sums over the Fermi surface are at 300 K, without spin–orbit coupling. The plasma frequency is Drude's, unscreened. All electrons are taken to have one mean free path λ, which isn't calculated. Correlations that make electrons heavier are left out."], "values": {"plasma_frequency_eV": 4.3, "rms_fermi_velocity_1e5_m_per_s": 5.35, "resistivity_times_mean_free_path_1e-16_ohm_m2": 14.7, "lowest_plasma_frequency_eV": 3.81, "highest_plasma_frequency_eV": 5.14, "resistivity_times_mean_free_path_along_best_axis_1e-16_ohm_m2": 10.3, "resistivity_times_mean_free_path_along_worst_axis_1e-16_ohm_m2": 18.6}, "structure": {"cell": {"a": 7.491, "c": 3.229}, "sites": [["Y", "1a", 0, 0, 0], ["Hf", "2c", "1/3", "2/3", 0], ["Zn", "6k", 0.3388, 0, 0.5]], "relaxed_in": "r²SCAN", "starting_structure": "a calculated one from the Alexandria database"}, "ground_state": {"method": "r²SCAN", "program": "dft", "energy_above_hull_meV_per_atom": 40, "magnetic_order": "none"}, "notes_on_the_results": {"notes": ["The plasma frequency is 3.81 eV in the ab plane and 5.14 along c, with a root mean square of 4.30. On their own k-mesh, these sums have 0.43 states per eV and atom at the Fermi level.", "The resistivity times λ is 18.6 × 10⁻¹⁶ Ω m² in the ab plane and 10.3 along c, with a harmonic mean of 14.7."]}, "run_times": {"this_property": ["r²SCAN single point with band energies, 2 runs (9 atoms, 324 k-points): 18 s (bands at 64 k-points) and 23 s (bands at 132 k-points) on 4 vCPUs (AMD EPYC).", "r²SCAN single point with band energies (9 atoms, 324 k-points, bands at 320 k-points): 16 s on 16 vCPUs (AMD EPYC).", "BoltzTraP2, band interpolation and Boltzmann transport, 2 runs (9 atoms, 7 bands): 6 s (64 irreducible k-points) and 6 s (132 irreducible k-points) on 4 vCPUs (AMD EPYC).", "Together these used 7.8 vCPU-minutes."]}}